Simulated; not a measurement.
{"formula": "SbSe", "space_group": "C2/m", "property": "optical response and colour of a metal", "method": {"name": "r²SCAN+rVV10", "program": "dft", "known_error": "In our tests on 21 metals, its reflectance near 633 nm missed the measured one by 4 percentage points in the median, but by 19 to 28 in copper, TiN and AuAl₂, and in an earlier test by 38 in VN."}, "notes": ["The spectrum is that of independent particles, without local fields or spin–orbit coupling. The free electrons' damping isn't calculated, but taken as 0.1 eV. The transitions between bands are smeared by 0.1 eV, and their lifetimes, which would smooth peaks and dips, are left out.", "A reflectance is a flat surface's at normal incidence, and the colour is that of its mirror reflection in daylight. They and ε are means over polarisations. The film is free-standing and has that mean ε, and the sunlight is AM1.5G. The sphere is far smaller than the wavelength, and a value for a range is a mean over photon energy.", "Local fields would change ε most for light polarised perpendicular to its chains."], "caution": "The crystal's structure or ground state is in some doubt; see the notes after the results.", "values": {"unscreened_plasma_energy_of_free_electrons_eV": null, "polarisation_of_plasmon_and_onset": "none, as they are those of the mean ε", "lowest_plasmon_eV": null, "interband_onset_eV": null, "reflectance_percent": {"450 nm": 45, "550 nm": 43, "633 nm": 41, "650 nm": 40}, "permittivity_at_633_nm": {"ε1": 13, "ε2": 12}, "interband_ε2": {"0.5 eV": 19, "0.75 eV": 14, "1 eV": 11, "1.25 eV": 12, "1.5 eV": 12, "2 eV": 12, "3 eV": 19, "5 eV": 7.9}, "colour_CIELAB": {"L*": 71, "a*": 0, "b*": -3, "C*": 3}, "sunlight_absorbed_by_an_opaque_piece_percent": 57, "daylight_through_a_10_nm_film_percent": 29, "width_of_hyperbolic_range_eV": 0.0, "absorption_of_a_small_sphere_in_water_um2_per_um3": {"400 to 700 nm": 8.1, "700 to 1350 nm": 3.6}, "mean_interband_ε2_from_800_to_2500_nm": 13}, "structure": {"cell": {"a": 14.221, "b": 3.942, "c": 4.248, "beta": 97.05}, "sites": [["Sb", "4i", 0.1016, 0, 0.1062], ["Se", "4i", 0.3615, 0, 0.2785]], "relaxed_in": "r²SCAN+rVV10", "starting_structure": "a calculated one from the Alexandria database"}, "ground_state": {"method": "r²SCAN+rVV10", "program": "dft", "energy_above_hull_meV_per_atom": 90, "magnetic_order": "none"}, "notes_on_the_results": {"notes": ["In this method it is a semimetal, whose few free carriers depend on how the Fermi level is smeared. Their plasma energy comes out about 1.2 eV (1.6 along b, 0.9 at 12° from a and 0.8 at 19° from c), which is too rough to count as a value, and the plasmon gets none either.", "Up to 8 eV, the mean ε₂ of the transitions between bands has a local peak of 22 at 3.1 eV. It is already over 1 at 0.3 eV, the lowest energy that is looked at, so no onset is given.", "At 633 nm, by axis, ε is 10 + 9.0i at 36° from a, 14 + 12i along b and 16 + 14i at 29° from c. Depending on the polarisation, the reflectance runs from 35 to 45%, a contrast of 10 points.", "The absorption of a small sphere of it in water has no strong, clear peak between 0.5 and 5 eV, but rises to 70 μm² per μm³ by 5 eV. The sphere's plasmon needs ε₁ near −3.5 and a small ε₂.", "From 5.52 eV to 8 eV, the highest that is looked at, ε₁ is negative for one polarisation and positive for another, and that is the widest of several such stretches. But to count as hyperbolic it has to be larger in size than ε₂ in both, and no such range is 0.05 eV wide. Within that stretch it comes nearest at 7.40 eV, where ε is −2.2 + 2.3i along b and 1.5 + 3.5i at 28° from a.", "The remaining notes are on the crystal's structure and ground state.", "Another structure of this formula, one built by analogy with a form of BiSe, in space group P-3m1, whose strongest bonds, judged by their lengths, form layers, lies 68 meV per atom below the crystal."]}, "run_times": {"this_property": ["r²SCAN+rVV10 single point with independent-particle optics (4 atoms, 540 k-points, 270-point k-mesh for the optics, 65 bands, k·p interpolation between the k-points): 44 s on 4 vCPUs (AMD EPYC)."]}}